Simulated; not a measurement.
{"formula": "LaAuBi2", "space_group": "I4/mmm", "property": "plasma frequency and Fermi velocity", "method": {"name": "r²SCAN+rVV10", "program": "The DFT code and BoltzTraP2 26.3.1", "known_error": "In our tests on 28 metals, its plasma frequencies missed the measured ones by 13% in the median and were mostly too high, most of all in the magnets Fe and FeSn, at 1.7 and 2.6 times the measured."}, "notes": ["BoltzTraP2 interpolated the bands from 638 irreducible k-points. The sums over the Fermi surface are at 300 K, without spin–orbit coupling. The plasma frequency is Drude's, unscreened. All electrons are taken to have one mean free path λ, which isn't calculated. Correlations that make electrons heavier are left out."], "caution": "The crystal's structure or ground state is in some doubt; see the notes after the results.", "structure": {"cell": {"a": 4.662, "c": 20.361}, "sites": [["La", "4e", 0, 0, 0.1302], ["Au", "4d", 0, 0.5, 0.25], ["Bi", "4c", 0, 0.5, 0], ["Bi", "4e", 0, 0, 0.3393]], "relaxed_in": "r²SCAN+rVV10", "starting_structure": "a calculated one from the Alexandria database"}, "values": {"plasma_frequency_eV": 4.03, "rms_fermi_velocity_1e5_m_per_s": 6.21, "resistivity_times_mean_free_path_1e-16_ohm_m2": 23.1, "lowest_plasma_frequency_eV": 2.06, "highest_plasma_frequency_eV": 4.72, "resistivity_times_mean_free_path_along_best_axis_1e-16_ohm_m2": 18.1, "resistivity_times_mean_free_path_along_worst_axis_1e-16_ohm_m2": 51.7}, "ground_state": {"method": "r²SCAN+rVV10", "program": "dft", "energy_above_hull_meV_per_atom": 66, "magnetic_order": "none"}, "notes_on_the_results": {"notes": ["The plasma frequency is 4.72 eV in the ab plane and 2.06 along c, with a root mean square of 4.03. On their own k-mesh, these sums have 0.45 states per eV and atom at the Fermi level.", "The resistivity times λ is 18.1 × 10⁻¹⁶ Ω m² in the ab plane and 51.7 along c, with a harmonic mean of 23.1.", "The remaining notes are on the crystal's structure and ground state.", "Another structure of this formula, one from the Materials Project in space group P4/nmm, lies 12 meV per atom below the crystal."]}, "run_times": {"this_property": ["r²SCAN+rVV10 single point with band energies (8 atoms, 243 k-points, bands at 46 k-points): 13 s on 4 vCPUs (AMD EPYC).", "r²SCAN+rVV10 single point with band energies, 6 runs (8 atoms, 243 k-points): from 9 s (bands at 108 k-points) to 19 s (bands at 320 k-points) on 16 vCPUs (AMD EPYC), summing to 92 s.", "BoltzTraP2, band interpolation and Boltzmann transport, 4 runs (8 atoms, 5 bands): from 6 s (46 irreducible k-points) to 11 s (638 irreducible k-points) on 4 vCPUs (AMD EPYC), summing to 33 s.", "Together these used 28 vCPU-minutes."]}}